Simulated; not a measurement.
{"formula": "Cu2In2Se3S", "space_group": "C2", "property": "barrier to an ion's migration", "of": {"ion": "Cu", "charge": 1, "mechanism": "interstitial", "path": "the easiest"}, "method": {"name": "r²SCAN in a supercell, on paths from nudged elastic bands in the learned potential PET-MAD", "program": "The DFT code, with UPET 0.3.1 and ASE 3.30 for the paths", "known_error": "For insulators' own interstitials we have compared only four barriers with measurements, and plain r²SCAN was 0.2 to 0.4 eV too low for F in three fluorites, and 0.06 for Ag in AgBr."}, "notes": ["The barrier is the least energy, above the lowest form of one isolated interstitial, at which the hops that were found join into an endless path. The energy to make the interstitial, its binding to other defects, and zero-point motion are left out.", "The potential's own figures, the hops' lengths, the neighbours at the saddle and the size corrections come from structures that the learned potential PET-MAD relaxed and DFT didn't. The potential was trained on r²SCAN, and has no notion of charge.", "Each energy has its own size correction, for the strain between the defect and its periodic copies, which the potential finds in a cell of 288 atoms.", "The search follows a limited number of forms and hops, and can miss a lower path.", "Fixed settings of the search for hops, unless a run says otherwise: BFGS relaxes the defect's forms to 0.015 eV/Å or for 150 steps, whichever comes first. Each hop is first relaxed halfway along, in up to 5 of the roomiest ways past the atoms in between. Only hops that may bear on a barrier, and a few more, get a band, by one of those ways. Another way gets one only if its middle lies below that band's top, so a lower way can be missed. A band starts with 5 to 9 images between its ends, and has springs of 1 eV/Å² and the improved tangent. FIRE moves it to 0.3 eV/Å or for 25 steps, and then, with its top image climbing and looser limits for the others, to 0.04 eV/Å or for 80 steps. A band that passes a resting place is split there. A top image that hasn't settled is then moved on its own, by BFGS. A hop is given up if its ends relax to other places, if over 0.12 eV/Å is left on its top image, or if an atom jumps over 2.2 Å between images. In a larger cell BFGS relaxes each form and saddle to 0.01 eV/Å or for 110 steps, with a saddle kept from moving along its unstable mode, or along its band if none is found. It counts as lost there if its fastest atom's distance to one of its 4 nearest neighbours changes by over 0.3 Å. Any band still running 120 minutes into the search is stopped, and so is any relaxation at 180 minutes.", "Fixed settings of the denser bands in PET-MAD: up to 12 hops that still have no saddle, and may decide the easiest path or the barrier that was asked for, get such bands from two starts, and keep the lower. Those have 7 to 35 images between their ends, whatever number the run has set, and springs of 5 eV/Å². FIRE moves them whole for up to 250 steps, and only then do their top images climb, by BFGS. They are given up 220 minutes into the search, and in this potential the search's other two limits on time are 180 minutes longer than usual.", "Fixed settings of DFT's correction of a hop: it takes up to 10 quasi-Newton steps, which start from the potential's force constants and move no atom over 0.2 Å. They end once the next is predicted to change the energy by under 0.02 eV, or 0.06 after the last that is allowed, and that change is added. A saddle whose first forces reach 0.15 eV/Å (rms) is also tested by a step off it, if any step is left.", "The remaining notes are on the crystal's structure and ground state.", "r²SCAN puts Cu's and Ag's filled d levels too high, so such a compound's gap is typically 0.6 to 1.1 eV too narrow, and can close."], "values": {"barrier_eV": 0.17, "path_crosses_the_crystal": "along c", "hops_calculated_in_DFT": [{"between": "form A and form C", "atoms_move_by_Å": [2.07, 1.53], "saddle_above_the_lowest_form_eV": 0.15}, {"between": "form A and form A", "atoms_move_by_Å": [3.01, 2.73], "saddle_above_the_lowest_form_eV": 0.17}, {"between": "form A and form C", "atoms_move_by_Å": [2.38, 1.13], "saddle_above_the_lowest_form_eV": 0.17}], "energy_above_the_lowest_form_eV": {"form A": 0.0, "form B": 0.01, "form D": 0.1, "form C": 0.14}, "neighbours_of_the_ion_that_moves_farthest": {"at_the_limiting_saddle": "2 Se at 2.25 to 2.29 Å and 3 In at 3.09 to 3.55 Å", "nearest_other_atom_there": "Cu at 2.40 Å", "nearest_Se_there_had_they_not_moved": "1.83 to 2.17 Å", "nearest_Se_when_it_is_on_its_lattice_site": "3 at 2.44 Å"}, "size_correction_in_the_barrier_eV": -0.02, "by_the_learned_potential_alone": {"barrier_eV": 0.19, "energies_along_the_limiting_hop_without_size_correction_eV": [0.0, 0.02, 0.05, 0.07, 0.09, 0.09, 0.08, 0.08, 0.09, 0.13, 0.16, 0.18, 0.2, 0.22, 0.23, 0.21, 0.19, 0.17, 0.14, 0.09, 0.06, 0.02, 0.0], "limiting_hop_bows_by_Å": 0.7}}, "structure": {"cell": {"a": 12.878, "b": 5.727, "c": 5.736, "beta": 116.42}, "sites": [["Cu", "4c", 0.118, 0, 0.8516], ["In", "4c", 0.1237, 0.4808, 0.3776], ["Se", "2a", 0, 0.7674, 0], ["Se", "4c", 0.2502, 0.2362, 0.2175], ["S", "2b", 0, 0.215, 0.5]], "relaxed_in": "r²SCAN", "starting_structure": "a calculated one, made by putting other elements into a structure from the Materials Project or the Crystallography Open Database and relaxing it with the learned potential PET-OMat"}, "ground_state": {"method": "r²SCAN", "program": "dft", "energy_above_hull_meV_per_atom": 2, "magnetic_order": "none"}, "notes_on_the_results": {"notes": ["The supercell has 48 atoms and repeats every 10.7 Å, with the crystal's lattice held. The interstitial is made by adding Cu⁺, against a uniform background charge, so no polaron goes with it. The crystal's gap is too narrow to tell whether the interstitial keeps that charge, or passes some of it to the bands.", "As the potential relaxes it, without DFT, the interstitial can rest in several forms. Form A is at (0.37, 0.50, 0.61), with 1 S at 2.46 Å, 3 Se at 2.56 Å and 3 Cu at 2.61 to 2.91 Å. Form B, which is 0.09 eV higher, is at (0.68, 0.12, 0.04), with 3 Se at 2.38 to 2.45 Å, 1 In at 2.69 Å and 2 Cu at 2.48 Å. Form C, which is 0.13 eV higher, is a pair of Cu atoms 2.38 Å apart, in place of one on a site of Cu. Form D, which is 0.13 eV higher, is at (0.11, 0.49, 0.86), with 1 S at 2.45 Å, 3 Se at 2.50 to 2.58 Å and 2 Cu at 2.66 to 2.75 Å.", "For the lowest interstitial, the limiting saddle, 2 of the other forms and 1 of the other saddles, DFT's energy is that of a structure which the potential relaxed and DFT didn't, since DFT's forces on it were already small.", "On the potential's interstitial and saddle, r²SCAN found forces of 0.03 eV/Å (rms), for which the change from relaxing, under 0.02 eV, was only estimated.", "Of 40 candidate hops, the potential has a finished band for 31. The search dropped 6 of the 40 beforehand, for lying over about 5 eV halfway or for sliding to another resting place. With no correction for the cell's size, it has the limiting hop's top at 0.23 eV. The lowest hops that this calculation left to the potential are one from form B to form D, of 1.25 Å, with its top at 0.16 eV; one from form A to form B, in which 2 atoms move together, by 2.73 and 2.41 Å, at 0.16 eV; one from form B to form C, in which 2 atoms move together, by 1.44 and 1.13 Å, at 0.17 eV. Those with no finished band include one from form D to form D, in which 2 atoms move, by 2.92 and 2.81 Å, whose roughly relaxed middle lies at 0.28 eV.", "By the potential alone, on structures that it relaxed and with its size corrections, joining hops into one network in the bc plane takes 0.05 eV more than its own easiest path.", "Joining hops into one network in all three directions takes 0.18 eV, by a calculation that rests partly on structures which only the potential relaxed.", "In the supercell the potential has 0.25 eV for the saddle that limits its own easiest path, and on the same structures, with no atom moved, a second potential, PET-OMat, has 0.29 eV."]}, "run_times": {"this_property": ["The learned potential PET-MAD, relaxations and nudged elastic bands for an interstitial's hops, then single points of the smaller cell in PET-OMat (49 atoms, at least 31 paths, minima and saddles relaxed again with 289 atoms): 35 min on 16 vCPUs (Intel Xeon).", "The learned potential PET-MAD, finite-difference Hessian to precondition DFT's steps, 7 runs (49 atoms): 27 to 37 s each on 4 vCPUs, summing to 3.8 min.", "r²SCAN single point, 9 runs (49 atoms, 4 k-points, charged cell): 75 to 90 s each on 4 vCPUs (Intel Xeon), summing to 12 min.", "Together these used 10 vCPU-hours."]}}